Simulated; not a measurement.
{"formula": "CeThTiN4", "space_group": "Cmcm", "property": "refractive index and optical absorption", "method": {"name": "r²SCAN by independent particles, moved to HSE06's gap, without excitons, local fields, phonons or spin–orbit coupling", "program": "dft", "known_error": "In our tests on 54 crystals with direct gaps over 1.2 eV, it missed the refractive index measured below the gap by 3% on average, while Abbe numbers were about a quarter too high, and absorption near the edge was often only half the measured."}, "notes": ["The onsets share the error of HSE06's gap. In our three tests on gaps that end in an empty f level, HSE06 without spin–orbit coupling lay 0 to 1.1 eV above the measured optical gap.", "Coordinates of k are in the reciprocal axes of the conventional cell."], "caution": "Some of these results are doubtful; see the notes after them.", "values": {"refractive_index_at_long_wavelengths": 3.54, "electronic_permittivity": 12.5, "refractive_index_at_589_nm": 3.8, "refractive_index_at_589_nm_by_polarisation": {"along a": 3.62, "along b": 4.3, "along c": 3.45}, "birefringence_at_long_wavelengths": 0.034, "birefringence_at_589_nm": 0.849, "abbe_number": null, "onset_of_direct_absorption_at_1_per_μm_eV": 1.16, "onset_above_band_gap_eV": 0.08, "onset_of_direct_absorption_at_10_per_μm_eV": 1.28, "direct_absorption_at_589_nm_per_μm": 24, "efficiency_of_an_ideal_solar_cell_0.5_μm_thick_by_direct_absorption_percent": 30.7}, "structure": {"cell": {"a": 5.533, "b": 12.312, "c": 5.557}, "sites": [["Ce", "4c", 0, 0.1055, 0.25], ["Th", "4c", 0, 0.3877, 0.25], ["Ti", "4c", 0, 0.7422, 0.25], ["N", "4c", 0, 0.5762, 0.25], ["N", "4c", 0, 0.9312, 0.25], ["N", "8d", 0.25, 0.25, 0]], "relaxed_in": "r²SCAN", "starting_structure": "a calculated one from the Alexandria database"}, "ground_state": {"method": "r²SCAN", "program": "dft", "energy_above_hull_meV_per_atom": 34, "magnetic_order": "none"}, "notes_on_the_results": {"notes": ["Every transition is moved up by 0.68 eV, which makes the least direct gap 1.10 eV, as in HSE06. The band gap in HSE06 is 1.08 eV, and without phonons nothing is absorbed between the two.", "The transition across r²SCAN's least direct gap, at the zone-boundary point k = (0, 1, 0), is weak: its Kane energy 2|p|²/m is 0.03 eV, as a mean over polarisations (0.00 along a, 0.00 along b and 0.09 along c). The first transition at that point whose mean Kane energy is 1 eV or more lies 0.12 eV higher.", "Some polarisation reaches 1 per μm at 1.14 eV, and at 1.38 eV all of them do, a spread of 0.24 eV. By axis, it is first reached at 1.14 eV along a, 1.38 eV along b and 1.16 eV along c.", "Up to 8 eV, the mean ε₂, smoothed by 0.1 eV, has peaks of 11 at 2.4 eV, 9.0 at 4.6 eV and 9.7 at 5.7 eV.", "Light of 589 nm lies above the direct gap, so the index there is the real part of a complex one, which we haven't tested and which can change fast with the wavelength. The mean index doesn't rise from 656 nm to 486, where it is 3.83 and 3.22, so it has no Abbe number.", "Sunlight (AM1.5G) offers 44.6 mA/cm² above the band gap of 1.08 eV, of which a film 500 nm thick on a mirror, with no reflection at its front, absorbs 42.5. With only the radiative loss of a perfect absorber with that gap, a film's efficiency would be 30.7%. That is as uncertain as the absorption near the edge.", "The shift exceeds the gap that it corrects, so the strength of the absorption near the edge is uncertain. r²SCAN misplaces the f levels of Ce, so the transitions from or to them are unreliable.", "Spin–orbit coupling, which is left out, narrows the least direct gap by 0.06 eV, and may move the onsets by as much.", "The remaining notes are on the crystal's structure and ground state.", "In r²SCAN, a gap as narrow as this crystal's is often half the real one, or less."]}, "run_times": {"this_property": ["HSE06 single point with band energies (14 atoms, 90 k-points, bands at 8 k-points): 6.0 min on 16 vCPUs (Intel Xeon).", "r²SCAN single point with independent-particle optics (14 atoms, 200 k-points, 100-point k-mesh for the optics, 156 bands, k·p interpolation between the k-points): 2.8 min on 4 vCPUs (Intel Xeon).", "r²SCAN single point with independent-particle optics (14 atoms, 200 k-points, 1 k-point for the optics, 75 empty bands): 47 s on 4 vCPUs (Intel Xeon).", "Together these used 1.9 vCPU-hours."]}}